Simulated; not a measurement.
{"series": "A molecule breaks one of a surface atom's bonds (the etchant: Cl₂; the proton's relay: none; the surface: Ge(100)-(2×1), with one F on each dimer atom; the site: 1; the atom's end groups at first: F; the kind of bond: one to the solid; the earlier steps' gas: F₂)", "what_changes": "the number of earlier steps on that atom", "about": "These values are gathered from the members' own records, and the series may have further members that aren't given here. A pair of members is compared in the methods that have both. The methods disagree on it if two put it in opposite orders, each by more than any stated margin, and it's otherwise too close to tell if one is within that margin. Signs are counted likewise. A percentage is null where the mean size is within the margin. Agreement between methods doesn't show that they're right.", "quantities": [{"quantity": "the adsorption energy, in eV", "methods_and_checks": [{"for": ["0, (*Ge)₂(*GeF)GeF, bond to *GeF (a dimer bond)"], "about": "Plane-wave PAW DFT on slabs in VASP 6.6.1, with no zero-point terms. A learned potential proposed the structures, r²SCAN+rVV10 converged them, and any other method is a single point on those. Where 17 saddles from the same search were set against experiments, mostly for small molecules on silicon and metals, r²SCAN+rVV10's energy from the gas was off by 0.38 eV on average (70% of their mean size), and too low in 16. Against seven measured activation energies of eliminations from silanes, halodisilanes and germanes in the gas, r²SCAN+rVV10 with zero-point terms was off by 0.18 eV on average (8%), and missed our mark on the changes between like reactions (0.28 eV off, or about 100% of their mean size). On those molecules ωB97M-V (7%) and CCSD(T) (5%) met our marks. The highest step of one atom's removal didn't predict the measured activation energies of eight whole etches of Si and SiO₂, and missed our mark. Three of those, all by halogens or their atoms, had a stage for which no path to a stable product was found, and the other five were off by 0.8 eV on average (about 80%). These checks, and any counts of repeated searches, are from calculations in our DFT code, another code. The quickest 26 of 28 steps that were searched afresh in both codes had the same sort of outcome, though in one a search found only a part of the path. Their r²SCAN+rVV10 barriers and other energies differed by a mean 0.018 eV (under 2%), and by at most 0.05 eV but for two reaction energies (0.13 and 0.28 eV), whose searches probably found different products. The other 2 weren't compared. RPBE has no dispersion term, so can put a state that dispersion binds, as it does a large adsorbed molecule, far too high. The methods' agreement is therefore also counted without it. A value “on a cluster” is a hybrid's on the slab, corrected to the named method on a cluster that is cut from it, and so isn't independent of that hybrid's."}, {"for": ["2, (*Ge)GeF₃, bond to *Ge (a back bond)"], "about": "Plane-wave PAW DFT on slabs in VASP 6.6.1, with no zero-point terms. A learned potential proposed the structures, r²SCAN+rVV10 converged them, and any other method is a single point on those. Where 17 saddles from the same search were set against experiments, mostly for small molecules on silicon and metals, r²SCAN+rVV10's energy from the gas was off by 0.38 eV on average (70% of their mean size), and too low in 16. Against seven measured activation energies of eliminations from silanes, halodisilanes and germanes in the gas, r²SCAN+rVV10 with zero-point terms was off by 0.18 eV on average (8%), and missed our mark on the changes between like reactions (0.28 eV off, or about 100% of their mean size). On those molecules ωB97M-V (7%) and CCSD(T) (5%) met our marks. The highest step of one atom's removal didn't predict the measured activation energies of eight whole etches of Si and SiO₂, and missed our mark. Three of those, all by halogens or their atoms, had a stage for which no path to a stable product was found, and the other five were off by 0.8 eV on average (about 80%). These checks, and any counts of repeated searches, are from calculations in our DFT code, another code. The quickest 26 of 28 steps that were searched afresh in both codes had the same sort of outcome, though in one a search found only a part of the path. Their r²SCAN+rVV10 barriers and other energies differed by a mean 0.018 eV (under 2%), and by at most 0.05 eV but for two reaction energies (0.13 and 0.28 eV), whose searches probably found different products. The other 2 weren't compared. RPBE has no dispersion term, so can put a state that dispersion binds, as it does a large adsorbed molecule, far too high. The methods' agreement is therefore also counted without it."}], "members": [{"member": "0, (*Ge)₂(*GeF)GeF, bond to *GeF (a dimer bond)", "note": "Its own record lists a doubt.", "r²SCAN+rVV10": -0.26, "HSE06-D3(BJ)": -0.21, "rev-vdW-DF2": -0.21, "RPBE": 0.17, "ωB97M-V on a cluster": -0.2}, {"member": "2, (*Ge)GeF₃, bond to *Ge (a back bond)", "note": "Its own record lists a doubt. A search for the etchant's first reaction there has a record of its own. Earlier steps left its group in a pit, and the value includes the relief of any strain there.", "r²SCAN+rVV10": -0.26, "HSE06-D3(BJ)": -0.18, "rev-vdW-DF2": -0.18, "RPBE": 0.54}], "agreement": {"margin": 0.03, "all methods but RPBE and ωB97M-V on a cluster": {"on_each_member's_sign": {"agree": 2, "disagree": 0}, "on_each_pair's_order": {"agree": 0, "disagree": 0, "too_close_to_tell": 1}}, "all methods": {"on_each_member's_sign": {"agree": 0, "disagree": 2}, "on_each_pair's_order": {"agree": 0, "disagree": 0, "too_close_to_tell": 1}}, "HSE06-D3(BJ) against r²SCAN+rVV10": {"on_each_member's_sign": {"agree": 2, "disagree": 0}, "on_each_pair's_order": {"agree": 0, "disagree": 0, "too_close_to_tell": 1}, "mean_difference": 0.065, "mean_absolute_difference_as_percent_of_the_mean_size": 25.0, "mean_absolute_difference_in_changes_between_members_as_percent_of_their_mean_size": null}, "rev-vdW-DF2 against r²SCAN+rVV10": {"on_each_member's_sign": {"agree": 2, "disagree": 0}, "on_each_pair's_order": {"agree": 0, "disagree": 0, "too_close_to_tell": 1}, "mean_difference": 0.065, "mean_absolute_difference_as_percent_of_the_mean_size": 25.0, "mean_absolute_difference_in_changes_between_members_as_percent_of_their_mean_size": null}, "RPBE against r²SCAN+rVV10": {"on_each_member's_sign": {"agree": 0, "disagree": 2}, "on_each_pair's_order": {"agree": 0, "disagree": 0, "too_close_to_tell": 1}, "mean_difference": 0.615, "mean_absolute_difference_as_percent_of_the_mean_size": 236.5, "mean_absolute_difference_in_changes_between_members_as_percent_of_their_mean_size": null}}}, {"quantity": "the reaction energy, in eV", "methods_and_checks": [{"for": ["0, (*Ge)₂(*GeF)GeF, bond to *GeF (a dimer bond)"], "about": "Plane-wave PAW DFT on slabs in VASP 6.6.1, with no zero-point terms. A learned potential proposed the structures, r²SCAN+rVV10 converged them, and any other method is a single point on those. Where 17 saddles from the same search were set against experiments, mostly for small molecules on silicon and metals, r²SCAN+rVV10's energy from the gas was off by 0.38 eV on average (70% of their mean size), and too low in 16. Against seven measured activation energies of eliminations from silanes, halodisilanes and germanes in the gas, r²SCAN+rVV10 with zero-point terms was off by 0.18 eV on average (8%), and missed our mark on the changes between like reactions (0.28 eV off, or about 100% of their mean size). On those molecules ωB97M-V (7%) and CCSD(T) (5%) met our marks. The highest step of one atom's removal didn't predict the measured activation energies of eight whole etches of Si and SiO₂, and missed our mark. Three of those, all by halogens or their atoms, had a stage for which no path to a stable product was found, and the other five were off by 0.8 eV on average (about 80%). These checks, and any counts of repeated searches, are from calculations in our DFT code, another code. The quickest 26 of 28 steps that were searched afresh in both codes had the same sort of outcome, though in one a search found only a part of the path. Their r²SCAN+rVV10 barriers and other energies differed by a mean 0.018 eV (under 2%), and by at most 0.05 eV but for two reaction energies (0.13 and 0.28 eV), whose searches probably found different products. The other 2 weren't compared. RPBE has no dispersion term, so can put a state that dispersion binds, as it does a large adsorbed molecule, far too high. The methods' agreement is therefore also counted without it. A value “on a cluster” is a hybrid's on the slab, corrected to the named method on a cluster that is cut from it, and so isn't independent of that hybrid's."}, {"for": ["2, (*Ge)GeF₃, bond to *Ge (a back bond)"], "about": "Plane-wave PAW DFT on slabs in VASP 6.6.1, with no zero-point terms. A learned potential proposed the structures, r²SCAN+rVV10 converged them, and any other method is a single point on those. Where 17 saddles from the same search were set against experiments, mostly for small molecules on silicon and metals, r²SCAN+rVV10's energy from the gas was off by 0.38 eV on average (70% of their mean size), and too low in 16. Against seven measured activation energies of eliminations from silanes, halodisilanes and germanes in the gas, r²SCAN+rVV10 with zero-point terms was off by 0.18 eV on average (8%), and missed our mark on the changes between like reactions (0.28 eV off, or about 100% of their mean size). On those molecules ωB97M-V (7%) and CCSD(T) (5%) met our marks. The highest step of one atom's removal didn't predict the measured activation energies of eight whole etches of Si and SiO₂, and missed our mark. Three of those, all by halogens or their atoms, had a stage for which no path to a stable product was found, and the other five were off by 0.8 eV on average (about 80%). These checks, and any counts of repeated searches, are from calculations in our DFT code, another code. The quickest 26 of 28 steps that were searched afresh in both codes had the same sort of outcome, though in one a search found only a part of the path. Their r²SCAN+rVV10 barriers and other energies differed by a mean 0.018 eV (under 2%), and by at most 0.05 eV but for two reaction energies (0.13 and 0.28 eV), whose searches probably found different products. The other 2 weren't compared. RPBE has no dispersion term, so can put a state that dispersion binds, as it does a large adsorbed molecule, far too high. The methods' agreement is therefore also counted without it."}], "members": [{"member": "0, (*Ge)₂(*GeF)GeF, bond to *GeF (a dimer bond)", "note": "Its own record lists a doubt.", "r²SCAN+rVV10": -3.52, "HSE06-D3(BJ)": -3.31, "rev-vdW-DF2": -3.15, "RPBE": -2.32, "ωB97M-V on a cluster": -3.39}, {"member": "2, (*Ge)GeF₃, bond to *Ge (a back bond)", "note": "Its own record lists a doubt. A search for the etchant's first reaction there has a record of its own. Earlier steps left its group in a pit, and the value includes the relief of any strain there.", "r²SCAN+rVV10": -1.92, "HSE06-D3(BJ)": -1.98, "rev-vdW-DF2": -1.89, "RPBE": -2.47}], "agreement": {"margin": 0.03, "all methods but RPBE and ωB97M-V on a cluster": {"on_each_member's_sign": {"agree": 2, "disagree": 0}, "on_each_pair's_order": {"agree": 1, "disagree": 0}}, "all methods": {"on_each_member's_sign": {"agree": 2, "disagree": 0}, "on_each_pair's_order": {"agree": 0, "disagree": 1}}, "HSE06-D3(BJ) against r²SCAN+rVV10": {"on_each_member's_sign": {"agree": 2, "disagree": 0}, "on_each_pair's_order": {"agree": 1, "disagree": 0}, "mean_difference": 0.075, "mean_absolute_difference_as_percent_of_the_mean_size": 5.0, "mean_absolute_difference_in_changes_between_members_as_percent_of_their_mean_size": 16.9}, "rev-vdW-DF2 against r²SCAN+rVV10": {"on_each_member's_sign": {"agree": 2, "disagree": 0}, "on_each_pair's_order": {"agree": 1, "disagree": 0}, "mean_difference": 0.2, "mean_absolute_difference_as_percent_of_the_mean_size": 7.4, "mean_absolute_difference_in_changes_between_members_as_percent_of_their_mean_size": 21.3}, "RPBE against r²SCAN+rVV10": {"on_each_member's_sign": {"agree": 2, "disagree": 0}, "on_each_pair's_order": {"agree": 0, "disagree": 1}, "mean_difference": 0.325, "mean_absolute_difference_as_percent_of_the_mean_size": 32.2, "mean_absolute_difference_in_changes_between_members_as_percent_of_their_mean_size": 109.4}}}]}